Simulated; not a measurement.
{"formula": "Cd4TeSe3", "space_group": "R3m", "property": "point defect", "of": {"defect": "N on Se's site", "site": ["Se", "3a", 0, 0, 0.0612]}, "method": {"name": "HSE06 supercell at one k-point, with the atoms held where r²SCAN+rVV10 left them after a search in PBEsol, and corrected for its size", "program": "VASP 6.6.1, with our DFT code for the band gap and the permittivities, and pydefect 0.10.1 for the correction", "known_error": "Only two deep acceptors' levels were checked, which were 0.06 and 0.13 eV deeper than measured."}, "notes": ["Only the nearest neighbours are listed, so longer bonds may be left out.", "The remaining notes are on the crystal's structure and ground state.", "The ground state's two gaps alone don't show whether spin–orbit coupling has inverted the bands.", "With spin–orbit coupling a gap in r²SCAN+rVV10 is usually too narrow, unless the bands are inverted, so it needn't be nearer the real one than the gap without."], "caution": "Some of these results are doubtful; see the notes after them.", "structure": {"cell": {"a": 4.388, "c": 42.991}, "sites": [["Cd", "3a", 0, 0, 0], ["Cd", "3a", 0, 0, 0.2419], ["Cd", "3a", 0, 0, 0.4943], ["Cd", "3a", 0, 0, 0.747], ["Te", "3a", 0, 0, 0.3074], ["Se", "3a", 0, 0, 0.0612], ["Se", "3a", 0, 0, 0.5559], ["Se", "3a", 0, 0, 0.8085]], "relaxed_in": "r²SCAN+rVV10", "starting_structure": "a calculated one from the Alexandria database"}, "values": {"host_band_gap_eV": 0.92, "stable_charges": [0, -1], "transition_levels": [{"charges": "0/-1", "above_valence_band_eV": null, "below_conduction_band_eV": null}]}, "ground_state": {"method": "r²SCAN+rVV10", "program": "our DFT code", "energy_above_hull_meV_per_atom": 14, "magnetic_order": "none"}, "notes_on_the_results": {"notes": ["Charges from +1 to −1 were calculated, in a supercell of 56 atoms whose images lie 11.6 Å apart. There, at one mean-value k-point, away from Γ, VASP relaxed eight defect structures with PBEsol, and then, with r²SCAN+rVV10, the best at each charge that the defect held. A relaxation stops, often at its first step in the second functional, once it is predicted to gain under 4 meV more in the first or 8 meV in the second, and that gain is counted. One that runs out of steps may have up to 50 meV left. The size correction (after Kumagai and Oba) uses a static permittivity of 9.8 to 10.0 by axis, from our DFT code's perturbation theory with r²SCAN. That functional gives this crystal a direct gap of only 0.53 eV, so the permittivity is a rough one, from a coarse k-mesh that avoids the points of high symmetry. Of three sites it is on the one that is lowest at a charge of −1, by 0.04 and 0.05 eV in PBEsol. Its other charges were started only there, and on another site its levels may differ.", "VASP then ran HSE06 on two of the defect's structures and on the perfect cell, with the atoms held. Those are the states that were stable in r²SCAN or might become so, and the hybrid hasn't tested any other charge. The valence-band top is the perfect cell's highest level, moved by r²SCAN's step from its k-point to the true top, and the gap of 0.9 eV is HSE06's by our DFT code. These values leave out spin–orbit coupling, which narrows the ground state's gap by 0.26 eV.", "A carrier is widely spread in the hybrid. In so small a cell its exchange with itself and the size correction then make its level too deep, so that isn't settled. In our tests such acceptors came out 0.15 to 0.35 eV deeper than measured.", "As the Fermi level rises through the gap, the defect's charge goes from 0 to −1. (0/−1) isn't settled, and came out 0.11 eV above the valence-band top and 0.81 eV below the conduction-band bottom. No positive state was found to be stable in the gap.", "Counting from the valence-band top, the study from r²SCAN+rVV10's energies, in the same gap, has (0/−1) shallow, about 0.086 eV from the valence-band top by a hydrogen-like model.", "At a charge of −1, it has 4 Cd at 2.17 to 2.19 Å, where Se had 4 Cd at 2.63 to 2.66 Å. At a charge of 0, with one unpaired electron and 88% of the atoms' spin on seven Te, it has 4 Cd at 2.15 to 2.19 Å, where Se had 4 Cd at 2.63 to 2.66 Å.", "At a charge of 0 a carrier has a wide orbital, which in so small a cell gains up to 0.08 eV too much by exchange with itself, so it may be bound that much less.", "The remaining notes are on the crystal's structure and ground state.", "Another structure of this formula, one from the Materials Project in space group Pmm2, lies 6 meV per atom below the crystal.", "In r²SCAN+rVV10, a gap as narrow as this crystal's is often half the real one, or less."]}, "run_times": {"this_property": ["Our DFT code, r²SCAN single point, 2 runs (8 atoms): 10 s (49 k-points) and 12 s (196 k-points) on 4 vCPUs (AMD EPYC).", "Our DFT code, r²SCAN single point with band energies, 3 runs (8 atoms): from 11 s (100 k-points, bands at 4 k-points) to 22 s (98 k-points, bands at 59 k-points) on 4 vCPUs (AMD EPYC), summing to 45 s.", "Our DFT code, HSE06 single point (8 atoms, 100 k-points): 40 min on 16 vCPUs (AMD EPYC).", "Our DFT code, r²SCAN DFPT permittivity and Born charges with their ground state (8 atoms, 49 k-points): 7.3 min on 4 vCPUs (AMD EPYC).", "Our DFT code, r²SCAN DFPT Γ-point phonons with their ground state (8 atoms, 49 k-points): 9.7 min on 16 vCPUs (AMD EPYC).", "pydefect, finite-size charge corrections, 9 runs: 2 to 4 s each on 4 vCPUs, summing to 22 s.", "Its runs, timed or not, include those on the perfect crystal, and the semilocal search for the defect's structures."]}}